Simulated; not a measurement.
{"formula": "NiMn2N2", "space_group": "C2/m", "property": "band gap", "method": {"name": "HSE06, without phonons or spin–orbit coupling", "program": "dft", "known_error": "In our tests HSE06 left no gap in two magnets that are measured to have one of about 1 eV or more."}, "notes": ["The calculation keeps the crystal's symmetry, so it could miss a gap that needs orbitals or charges to order, or atoms to pair.", "The remaining notes are on the crystal's structure and ground state.", "r²SCAN can give a metal moments that are too large, or that the real one lacks, and can choose the wrong order."], "caution": "The crystal's structure or ground state is in some doubt; see the notes after the results.", "structure": {"cell": {"a": 11.035, "b": 3.061, "c": 7.37, "beta": 118.35}, "sites": [["Ni", "4i", 0.1254, 0, 0.0969], ["Mn", "4i", 0.1358, 0, 0.4632], ["Mn", "4i", 0.3876, 0, 0.2158], ["N", "4i", 0.0193, 0, 0.8153], ["N", "4i", 0.2794, 0, 0.3587]], "relaxed_in": "r²SCAN", "starting_structure": "a calculated one from the Alexandria database"}, "values": {"band_gap_eV": 0.0}, "ground_state": {"method": "r²SCAN", "program": "dft", "energy_above_hull_meV_per_atom": 178, "band_gap_eV": 0.0, "magnetic_order": "antiferromagnetic"}, "notes_on_the_results": {"notes": ["The remaining notes are on the crystal's structure and ground state.", "The crystal lies 178 meV per atom above another structure of this formula, one from the Materials Project in space group I4/mmm."]}, "run_times": {"this_property": ["HSE06 single point with band energies, 2 runs (20 atoms, 80 k-points, bands at 5 k-points, spin-polarised): 67 s each on 16 vCPUs (AMD EPYC).", "PBEsol+U single point, 2 runs (20 atoms, 15 k-points, spin-polarised): 9 s each on 4 vCPUs (Intel Xeon).", "PBEsol+U search for the lowest filling of the orbitals (20 atoms, 15 k-points, spin-polarised, light settings): 37 s on 4 vCPUs (Intel Xeon).", "Together these used 39 vCPU-minutes."]}}